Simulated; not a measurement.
{"formula": "AgCu3Cr4O12", "space_group": "Im-3", "property": "relaxed structure and formation energy", "method": {"name": "r²SCAN+U (U = 1 eV on Cr)", "program": "dft", "known_error": "On oxides and halides with a U in our tests, it missed measured formation enthalpies by 0.03 eV per atom and volumes by 1% on average. Its competing phases and elements may have used any of our builds. Put on one zero, their energies agreed within 0.13 meV per atom in nine of ten, but about one magnetic run in fifty ended in another state."}, "notes": ["A learned potential took the relaxation's first steps, and DFT finished it. No distortion of lower symmetry was looked for, except any that an order of spins or orbitals brings, so the crystal may be unstable against one.", "The hull is built from a list of measured and predicted phases of these elements, in the same method. Most of those were relaxed by a learned potential and then loosely by DFT, which in a few left the potential's cell as it was.", "The energies of the metals with a U, and of O₂, F₂ and Cl₂, each have a shift that is fitted to measured formation enthalpies.", "The states at the Fermi level are averaged over about 0.1 eV.", "The formation energy is relative to fcc Ag, fcc Cu, Cr's fitted energy and O₂'s fitted energy.", "Our list of phases has no other structure of this formula, so none was compared.", "r²SCAN binds monovalent Cu in oxides too weakly against divalent Cu and the metal, by about 0.1 eV for each Cu atom in our test against measurement. So it makes Cu₂O unstable against CuO and Cu, though the real one is stable.", "r²SCAN+U can choose the wrong magnetic order, or give one to a crystal that really has none."], "caution": "Some of these results are doubtful; see the notes after them.", "values": {"formation_energy_eV_per_atom": -1.497, "energy_above_hull_meV_per_atom": 41, "band_gap_eV": 0.0, "states_at_fermi_level_per_eV_per_atom": 0.36, "unenhanced_sommerfeld_coefficient_mJ_per_K2_per_mol_of_atoms": 0.84, "density_g_per_cm3": 6.13, "volume_Å3_per_atom": 9.46, "magnetic_order": "antiferromagnetic", "kind_of_order_is_decided_in_this_method": false, "net_moment_μB_per_formula_unit": 0.0, "dimensions_of_bonding": 3, "is_polar": false, "nearest_neighbours_Å": {"Cu–O": 1.85, "Cr–O": 1.94, "Ag–O": 2.61}, "neighbours": {"Ag": "12 O at 2.61 Å [AgO₁₂ icosahedron]", "Cu": "4 O at 1.85 Å [CuO₄ square]", "Cr": "6 O at 1.94 Å [CrO₆ octahedron]", "O": "1 Cu at 1.85 Å, 2 Cr at 1.94 Å and 1 Ag at 2.61 Å"}, "shortest_distances_of_other_pairs_Å": {"Ag–Cr": 3.13, "Cu–Cr": 3.13, "Ag–Cu": 3.62, "Cu–Cu": 3.62, "Cr–Cr": 3.62}, "lowest_mixture_of_other_formulas": [{"formula": "CrO2", "space_group": "P4_2/mnm", "share_of_atoms": 0.525, "formation_energy_eV_per_atom": -2.077, "structure_is_from": "the Materials Project"}, {"formula": "CuO", "space_group": "C2/c", "share_of_atoms": 0.3, "formation_energy_eV_per_atom": -0.845, "structure_is_from": "the Materials Project"}, {"formula": "Ag2CrO4", "space_group": "Pnma", "share_of_atoms": 0.175, "formation_energy_eV_per_atom": -1.107, "structure_is_from": "the Materials Project"}], "energy_above_that_mixture_meV_per_atom": 41}, "structure": {"cell": {"a": 7.233}, "sites": [["Ag", "2a", 0, 0, 0], ["Cu", "6b", 0, 0.5, 0.5], ["Cr", "8c", 0.25, 0.25, 0.25], ["O", "24g", 0, 0.1766, 0.3146]], "relaxed_in": "r²SCAN+U (U = 1 eV on Cr)", "before_relaxation": {"source": "a calculated one from the Alexandria database", "space_group": "Im-3", "cell": {"a": 7.389}, "sites": [["Ag", "2a", 0, 0, 0], ["Cu", "6b", 0, 0.5, 0.5], ["Cr", "8c", 0.25, 0.25, 0.25], ["O", "24g", 0, 0.1723, 0.3162]]}}, "notes_on_the_results": {"notes": ["Through its 12 O, Ag shares faces with 8 Cr, and edges with 6 Cu. Through its 4 O, Cu shares edges with 2 Ag, and corners with 8 Cr. Through its 6 O, Cr shares faces with 2 Ag, and corners with 6 Cu and 6 Cr (Cr–O–Cr 137°).", "The magnetic order is undecided, since the states that were compared may fill their orbitals differently.", "In its magnetic order, a distortion strains the crystal by up to 0.9%, which is averaged out in the structure that is given.", "Occupations of the d shells' natural orbitals, out of 1 for each spin, with U = 1 eV on Cr: Cr, majority 0.94, 0.91, 0.81, 0.35, 0.34 and minority 0.28, 0.27, 0.14, 0.12, 0.11.", "The electrons with a U may settle in several states, and this is the lowest that a search found in this cell.", "The crystal comes out as a metal with its U, which suits insulators: a U favours moments, and an order of charges or orbitals that would open a gap can be missed."]}, "run_times": {"relaxation_and_ground_state": ["The learned potential PET-OMat, first guess at the structure, which DFT may not use (20 atoms): 9 s on 4 vCPUs (AMD EPYC).", "r²SCAN+U single point, 20 runs (20 atoms): from 8 s (5×5×5 k-mesh, light settings) to 47 s (4×4×4 k-mesh, spin-polarised) on 4 vCPUs (Intel Xeon), summing to 8.6 min.", "r²SCAN+U single point, 14 runs (spin-polarised): from 8 s (20 atoms, 5×5×5 k-mesh, light settings) to 92 s (20 atoms, 8×8×8 k-mesh) on 16 vCPUs, summing to 6.3 min.", "r²SCAN+U search for the lowest filling of the orbitals, 2 runs (spin-polarised, light settings): 19 s (20 atoms, 3×3×3 k-mesh) and 27 s (40 atoms, 8 k-points) on 4 vCPUs (Intel Xeon).", "r²SCAN+U relaxation, 3 runs (spin-polarised): from 20 s (20 atoms, 6×6×6 k-mesh, 5 steps) to 71 s (40 atoms, 5×5×5 k-mesh, 5 steps) on 16 vCPUs, summing to 1.9 min.", "r²SCAN+U single point with band energies (40 atoms, 256 k-points, bands at 142 k-points, spin-polarised): 3.9 min on 16 vCPUs (Intel Xeon).", "Together these used 3.9 vCPU-hours."]}}